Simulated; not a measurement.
{"formula": "BiCuO2", "space_group": "P2_1/m", "property": "point defect", "of": {"defect": "interstitial Bi"}, "method": {"name": "HSE06 supercell at one k-point, with the atoms held where r²SCAN+rVV10 left them after a search in PBEsol, and corrected for its size", "program": "VASP 6.6.1, with our DFT code for the band gap and the permittivities, and pydefect 0.10.1 for the correction"}, "notes": ["Charges from +3 to −1 were calculated, in a supercell of 64 atoms whose images lie 9.7 Å apart. There, at one mean-value k-point, away from Γ, VASP relaxed 22 defect structures with PBEsol, and then, with r²SCAN+rVV10, the best at each charge that the defect held. A relaxation stops, often at its first step in the second functional, once it is predicted to gain under 4 meV more in the first or 8 meV in the second, and that gain is counted. One that runs out of steps may have up to 50 meV left. The size correction (after Kumagai and Oba) uses a static permittivity of 7 to 37 by axis.", "The search stops at a charge of +3, though the defect has more electrons to lose. So a level may be missing where the Fermi level is low.", "Only its likeliest places were calculated, so a lower one may have been missed. Only the nearest neighbours are listed, so longer bonds may be left out.", "The remaining notes are on the crystal's structure and ground state.", "r²SCAN binds monovalent Cu in oxides too weakly against divalent Cu and the metal, by about 0.1 eV for each Cu atom in our test against measurement. So it makes Cu₂O unstable against CuO and Cu, though the real one is stable.", "r²SCAN+rVV10 puts Cu's and Ag's filled d levels too high, so such a compound's gap is typically 0.8 to 1.5 eV too narrow, and can close."], "caution": "Some of these results are doubtful; see the notes after them.", "values": {"host_band_gap_eV": 1.83, "stable_charges": [3, 1, -1], "further_charges_may_be_stable": true, "transition_levels": [{"charges": "+3/+1", "above_valence_band_eV": 0.7, "below_conduction_band_eV": 1.13}, {"charges": "+1/-1", "above_valence_band_eV": 1.5, "below_conduction_band_eV": 0.33}]}, "structure": {"cell": {"a": 6.019, "b": 3.559, "c": 6.624, "beta": 117.71}, "sites": [["Bi", "2e", 0.0864, 0.25, 0.2723], ["Cu", "2e", 0.4667, 0.25, 0.8393], ["O", "2e", 0.1248, 0.25, 0.6964], ["O", "2e", 0.7994, 0.25, 0.9205]], "relaxed_in": "r²SCAN+rVV10", "starting_structure": "a calculated one from the Materials Project"}, "ground_state": {"method": "r²SCAN+rVV10", "program": "our DFT code", "energy_above_hull_meV_per_atom": 63, "magnetic_order": "none"}, "notes_on_the_results": {"notes": ["VASP then ran HSE06 on five of the defect's structures and on the perfect cell, with the atoms held. Those are the states that were stable in r²SCAN or might become so, and the hybrid hasn't tested any other charge. The valence-band top is the perfect cell's highest level, moved by r²SCAN's step from its k-point to the true top, and the gap of 1.8 eV is HSE06's by our DFT code. These values leave out spin–orbit coupling, which narrows the ground state's gap by 0.07 eV.", "As the Fermi level rises through the gap, the defect's charge goes from +3 to +1, then −1. (+3/+1) lies 0.70 eV above the valence-band top and 1.13 eV below the conduction-band bottom. It takes more than one electron at once (negative U), and there the charge +2 lies 0.14 eV higher. (+1/−1) lies 1.50 eV above the valence-band top and 0.33 eV below the conduction-band bottom. It takes more than one electron at once, but there the charge 0 lies 0.03 eV higher, so near that a negative U isn't shown.", "Counting from the valence-band top, the study from r²SCAN+rVV10's energies, in the same gap, has (+3/+1) at 0.78 eV; (+1/−1) at 1.48 eV.", "At a charge of +3, it has 2 O at 2.13 to 2.17 Å, and one Cu atom has moved 1.5 Å away from it. At a charge of +1, it has 4 O at 2.29 to 2.54 Å, and one Bi atom has moved 1.4 Å away from it. At a charge of −1, it has 4 O at 2.58 to 3.14 Å, 3 Cu at 2.68 to 2.98 Å and 1 Bi at 2.91 Å, and one Bi atom has moved 1.2 Å away from it.", "At a charge of 0, HSE06 leaves a force of 0.7 eV/Å, net of any in the perfect cell, on an atom of a localised state that misses being stable by 0.03 eV, so that state might gain up to some tenths of an eV by relaxing.", "The remaining notes are on the crystal's structure and ground state.", "Learned potentials relaxed some other structures of this formula and put them higher, and DFT didn't calculate them, so one may still be lower."], "on_the_method": {"known_error": "This sort of defect wasn't checked systematically, but donors' levels deeper than 0.1 eV were 0.3 eV from measured ones on average, and anion vacancies' 0.5 eV."}}, "run_times": {"this_property": ["Our DFT code, r²SCAN single point, 2 runs (8 atoms): 7 s (80 k-points) and 12 s (288 k-points) on 4 vCPUs (AMD EPYC).", "Our DFT code, r²SCAN single point with band energies, 3 runs (8 atoms, 80 k-points): from 9 s (bands at 42 k-points) to 17 s (bands at 153 k-points) on 4 vCPUs (AMD EPYC), summing to 35 s.", "Our DFT code, HSE06 single point with band energies (8 atoms, 128 k-points, bands at 2 k-points): 60 s on 16 vCPUs (AMD EPYC).", "Our DFT code, r²SCAN single point with band energies (8 atoms, 150 k-points, bands at 4 k-points): 9 s on 4 vCPUs (AMD EPYC).", "Our DFT code, r²SCAN DFPT Γ-point phonons, permittivity and Born charges with their ground state (8 atoms, 180 k-points, further k-points of its own for the field's response): 44 s on 16 vCPUs (AMD EPYC).", "pydefect, finite-size charge corrections, 29 runs: 2 to 3 s each on 4 vCPUs, summing to 62 s.", "Its runs, timed or not, include those on the perfect crystal, and the semilocal search for the defect's structures."]}}